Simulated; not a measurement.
{"formula": "LiCu3TiS4", "space_group": "P-43m", "property": "relaxed structure and ground state", "method": {"name": "PBE", "program": "dft", "in_general": "The crystal is relaxed with density functional theory in a plane-wave PAW code, using PBE, a GGA functional, with spin. DFT starts from a learned potential's guess (PET-MAD or PET-OMat) where that lies near the starting structure, and from the starting structure too where the guess goes far. A few collinear magnetic orders are tried wherever a moment survives, and the relaxation keeps the starting symmetry unless such an order lowers it. All this is at 0 K, for perfectly ordered crystals, without zero-point energy, spin–orbit coupling, a Hubbard U or long-range dispersion forces."}, "structure": {"cell": {"a": 5.514}, "sites": [["Li", "1a", 0, 0, 0], ["Cu", "3c", 0, 0.5, 0.5], ["Ti", "1b", 0.5, 0.5, 0.5], ["S", "4e", 0.2606, 0.2606, 0.2606]], "relaxed_in": "PBE", "starting_structure": "a calculated one, made by putting other elements into a structure from the Materials Project or the Crystallography Open Database and relaxing it with the learned potential PET-OMat", "before_relaxation": {"space_group": "P-43m", "cell": {"a": 5.496}, "sites": [["Li", "1a", 0, 0, 0], ["Cu", "3c", 0, 0.5, 0.5], ["Ti", "1b", 0.5, 0.5, 0.5], ["S", "4e", 0.2599, 0.2599, 0.2599]]}}, "values": {"volume_Å3_per_atom": 18.63, "density_g_per_cm3": 3.7, "formation_energy_eV_per_atom": -0.852, "band_gap_eV": 1.54, "least_direct_gap_eV": 1.92, "magnetic_order": "none"}, "notes_on_the_results": {"notes": ["Relaxed LiCu₃TiS₄: space group P-43m, 9 atoms in the primitive cell, 18.63 Å³ per atom, 3.70 g/cm³", "Neighbours: Li has 4 S at 2.49 Å [LiS₄ tetrahedron]. Cu has 4 S at 2.36 Å and 2 Ti at 2.76 Å [CuS₄ tetrahedron, angles 105 to 112°]. Ti has 4 S at 2.29 Å and 6 Cu at 2.76 Å [TiS₄ tetrahedron]. S has 1 Ti at 2.29 Å, 3 Cu at 2.36 Å and 1 Li at 2.49 Å. The shortest Li–Cu distance is 3.90 Å and Cu–Cu 3.90 Å.", "Formation energy: −0.852 eV per atom, from bcc Li (space group Im-3m), fcc Cu (space group Fm-3m), hcp Ti (space group P6_3/mmc) and orthorhombic S₈ (space group Fddd).", "Magnetism: no moments survive from a start with parallel spins.", "Band gap (PBE): 1.54 eV, indirect, from R to X. The least direct gap is 1.92 eV, at a point near k = (0.5, 0.5, 0.29). Here k is in the reciprocal axes of the conventional cell."]}, "run_times": {"this_calculation": ["The learned potential PET-MAD, first guess at the structure, which DFT may not use (9 atoms): 12 s on 4 vCPUs (AMD EPYC).", "PBE single point, 2 runs (9 atoms): 10 s (54 k-points, spin-polarised) and 11 s (256 k-points) on 4 vCPUs (Intel Xeon).", "PBE relaxation (9 atoms, 54 k-points, 5 steps): 9 s on 4 vCPUs (Intel Xeon).", "PBE single point with band energies, 3 runs (9 atoms, 54 k-points): from 9 s (bands at 14 k-points) to 13 s (bands at 56 k-points) on 4 vCPUs (Intel Xeon), summing to 33 s.", "Together these used 5.0 vCPU-minutes."]}}